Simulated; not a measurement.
{"formula": "BiMnO3", "space_group": "C2/c", "property": "the optical frequencies, with the atoms that move in each", "method": {"name": "lattice dynamics at Γ, starting from the crystal as relaxed in r²SCAN+rVV10", "program": "our DFT code", "run_in": "r²SCAN+rVV10", "as_run": ["Our DFT code calculated the vibrations at Γ from displacements in r²SCAN+rVV10, for the relaxed crystal, in its magnetic order."], "in_general": "The harmonic frequencies at the zone centre of the primitive cell are calculated in the ground state's own method and magnetic order, for a metal or an insulator. They leave out the longitudinal shift, anharmonicity and the rest of the zone, so they can't show that a crystal is stable. Against 15 or more crystals' measurements, r²SCAN's and HSE06's highest frequency was typically 2 or 3% off, more if soft. Our DFT code gives the force constants, or VASP the forces on displaced atoms, from which our own scripts take them. The scripts impose the crystal's symmetry and the acoustic sum rule, and find the modes.", "caveats": ["The ground state's runs didn't search the filling of the open d or f shell, so a state of lower energy, perhaps with a gap, may have been missed."]}, "notes": ["Our DFT code calculated the vibrations at Γ from displacements in r²SCAN+rVV10, for the relaxed crystal, in its magnetic order."], "values": {"lowest_optical_vibration_at_Γ_in_cm⁻¹": 57, "highest_vibration_at_Γ_without_the_longitudinal_shift_in_cm⁻¹": 558}, "structure": {"cell": {"a": 9.539, "b": 5.493, "c": 9.644, "beta": 108.01}, "sites": [["Bi", "8f", 0.133, 0.2151, 0.6262], ["Mn", "4c", 0.25, 0.25, 0], ["Mn", "4e", 0, 0.2411, 0.25], ["O", "8f", 0.0902, 0.1917, 0.083], ["O", "8f", 0.159, 0.4639, 0.382], ["O", "8f", 0.15, 0.0384, 0.8417]], "relaxed_in": "r²SCAN+rVV10", "starting_structure": "a calculated one from the Materials Project"}, "notes_on_the_results": {"notes": ["Optical vibrations at Γ in cm⁻¹, each with the element that has the largest share of its kinetic energy: 57 (84% Bi), 64 (89% Bi), 66 (78% Bi), 70 (82% Bi), 85 (49% Bi), 89 (51% O), 91 (60% Bi), 94 (88% Bi), 99 (94% Bi), 100 (95% Bi), 105 (96% Bi), 138 (83% O), 141 (39% Bi), 174 (57% O), 186 (58% Mn), 209 (89% O), 218 (46% O), 220 (56% Mn), 232 (61% Mn), 246 (73% Mn), 255 (68% O), 259 (74% O), 264 (71% O), 268 (49% Mn), 271 (73% O), 279 (52% O), 290 (65% Mn), 299 (94% O), 300 (60% O), 313 (95% O), 315 (81% O), 333 (91% O), 342 (97% O), 349 (50% Mn), 354 (97% O), 358 (62% O), 360 (95% O), 374 (53% Mn), 376 (54% O), 382 (83% O), 387 (53% Mn), 395 (99% O), 406 (96% O), 421 (97% O), 436 (79% O), 442 (80% O), 445 (98% O), 454 (97% O), 466 (83% O), 472 (94% O), 499 (100% O), 510 (99% O), 518 (96% O), 536 (93% O), 538 (97% O), 539 (92% O), 558 (83% O).", "Each element's frequency in cm⁻¹, if one of its atoms moved in every primitive cell, all in step, with the other atoms held, as a root mean square over sites and directions: Bi 113, Mn 295 and O 377. The root mean square of all the frequencies at Γ, with the three acoustic ones as zero, is 324 cm⁻¹."]}, "run_times": {"this_calculation": ["Our DFT code, r²SCAN+rVV10 finite-difference Γ-point phonons with their ground state (20 atoms, 405 k-points, spin-polarised): 43 min on 16 vCPUs (AMD EPYC)."]}}